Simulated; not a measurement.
{"formula": "MgGeO3", "space_group": "C2/c", "property": "point defect", "of": {"defect": "Al on Ge's site"}, "method": {"name": "r²SCAN supercell at one k-point, searched from several starting structures in PBEsol, relaxed in VASP, given its energies by single points in our DFT code, corrected for its size, and set against HSE06's band edges", "program": "VASP 6.6.1 for the supercells' structures, with our DFT code for their energies, our DFT code for the band edges and the permittivity, and pydefect 0.10.1 for the correction", "known_error": "Twenty-four acceptors' levels were 0.26 eV from measured ones on average, and mostly too deep; formation energies were 0.5 eV off for Schottky and Frenkel pairs, nearly all in halides, and a like calculation of neutral oxygen vacancies was 0.8 eV off. All those tests but the oxygen vacancies' had VASP's energies for the supercells, and not our DFT code's. The cells weren't relaxed again in our DFT code, which would usually change the energies only slightly. A capture's relaxation and emission peak are more sensitive to that."}, "notes": ["Charges from +1 to −1 were calculated, in a supercell of 80 atoms whose images lie 10.0 Å apart. There, at one mean-value k-point, away from Γ, VASP relaxed nine defect structures with PBEsol, and then, with r²SCAN, the best at each charge that the defect held. A relaxation stops, often at its first step in the second functional, once it is predicted to gain under 4 meV more in the first or 8 meV in the second, and that gain is counted. One that runs out of steps may have up to 50 meV left. The size correction (after Kumagai and Oba) uses a static permittivity of 7.5 to 9.0 by axis.", "The remaining notes are on the crystal's structure and ground state.", "The gap in r²SCAN is typically 20 to 30% too narrow, by our tests."], "caution": "Some of these results are doubtful; see the notes after them.", "structure": {"cell": {"a": 9.604, "b": 8.931, "c": 5.163, "beta": 100.84}, "sites": [["Mg", "4e", 0, 0.0926, 0.25], ["Mg", "4e", 0, 0.7305, 0.25], ["Ge", "8f", 0.1997, 0.4052, 0.29], ["O", "8f", 0.116, 0.0904, 0.6309], ["O", "8f", 0.1172, 0.2566, 0.1182], ["O", "8f", 0.1389, 0.4302, 0.5981]], "relaxed_in": "r²SCAN", "starting_structure": "a measured one from the Crystallography Open Database"}, "values": {"host_band_gap_eV": 4.59, "stable_charges": [0, -1], "transition_levels": [{"charges": "0/-1", "above_valence_band_eV": 1.38, "below_conduction_band_eV": 3.21}], "formation_energy_with_fermi_level_at_valence_band_top_eV": {"+1": 2.86, "0": 1.87, "-1": 3.25}, "formation_energy_with_fermi_level_in_mid_gap_eV": 0.95, "growth_for_these_energies": {"favours_the_defect": "most", "chemical_potentials_from_elements_at_0_K_eV": {"Al": -6.63, "Ge": -3.34}, "in_equilibrium_with": ["O₂ gas at 1000 K and 1 bar", "solid Mg₂GeO₄ from the Materials Project", "solid MgAl₂O₄ from the Materials Project"]}, "unpaired_electrons": {"0": 1, "-1": 0}, "capture_of_a_carrier": {"charge_before": 0, "captures": "electron", "zero_phonon_line_eV": 3.21, "relaxation_energy_eV": null, "mean_phonon_energy_meV": null, "huang_rhys_factor": null, "classical_barrier_to_nonradiative_capture_eV": null, "emission_peak_if_radiative_eV": null, "emission_width_at_300_K_eV": null}}, "ground_state": {"method": "r²SCAN", "program": "our DFT code", "energy_above_hull_meV_per_atom": 0, "magnetic_order": "none"}, "notes_on_the_results": {"notes": ["Aligned by the mean electrostatic potential, HSE06's valence-band top lies 0.84 eV below r²SCAN's, and its conduction-band bottom 0.30 eV above r²SCAN's, whose gap is 3.45 eV with the supercell's settings. Unless it is said below, a deep level stays put while those edges move, so its depth changes by that edge's shift.", "The formation energies and levels are from single points in our DFT code with r²SCAN, at the same k-point, on the structures that VASP relaxed: the perfect cell's and the defect's at charges of +1, 0 and −1. The elements' energies are our DFT code's too, as the chemical potentials are. The structures, the spins, the orbitals that decide which states count and the relaxation that follows a capture are VASP's. So are r²SCAN's own gap and band edges above.", "At a charge of −1, it has 4 O at 1.71 to 1.81 Å, where Ge had 4 O at 1.71 to 1.81 Å. At a charge of 0, with one unpaired electron and 66% of the atoms' spin on one O, it has 4 O at 1.72 to 1.80 Å, where Ge had 4 O at 1.71 to 1.81 Å.", "At a charge of 0 the defect can capture an electron from the conduction-band bottom, which frees 3.21 eV. The energy that the atoms then give to phonons is too sensitive to the small forces that were left on the initial structure, so it isn't given, and nor is what follows from it. Any error in HSE06's gap passes into these energies.", "O₂ is taken as no richer than at 1000 K and 1 bar, and all else is at 0 K. With the Fermi level less than 1.34 eV below the conduction-band bottom its energy is below zero, so it would form until it had pushed the Fermi level back.", "Only the nearest neighbours are listed, so longer bonds may be left out. HSE06 often makes so wide a gap too narrow, by a few tenths of an eV or, in the widest, by over 2 eV, so levels may lie further from one edge or both than is given, and one just inside the true gap may be missed. The edges' error also passes into the formation energies of charged states, and of those with a shallow or localised carrier."]}, "run_times": {"this_property": ["Our DFT code, r²SCAN single point, 5 runs: from 9 s (20 atoms, 48 k-points) to 34 s (80 atoms, 1 k-point) on 4 vCPUs, summing to 98 s.", "Our DFT code, HSE06 single point with band energies (20 atoms, 30 k-points, bands at 1 k-point): 48 s on 16 vCPUs (AMD EPYC).", "Our DFT code, r²SCAN single point with band energies (20 atoms, 90 k-points, bands at 4 k-points): 15 s on 4 vCPUs (AMD EPYC).", "Our DFT code, r²SCAN DFPT Γ-point phonons, permittivity and Born charges with their ground state (20 atoms, 48 k-points, further k-points of its own for the field's response): 42 s on 16 vCPUs (AMD EPYC).", "pydefect, finite-size charge corrections, 10 runs: 2 to 3 s each on 4 vCPUs (Intel Xeon), summing to 21 s.", "Its runs, timed or not, include those on the perfect crystal, and any on an element, but not those behind its hull of competing phases."]}}